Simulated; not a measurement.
{"series": "on several surfaces: first AlBr₃ monomer binds at X–H and loses Br as HBr; and in this step the grafted group loses Br as HBr to another X–H", "what_changes": "the surface", "about": "These values are gathered from the members' own records, and the series may have further members that aren't given here. A pair of members is compared in the methods that have both. The methods disagree on it if two put it in opposite orders, each by more than any stated margin, and it's otherwise too close to tell if one is within that margin. Signs are counted likewise. A percentage is null where the mean size is within the margin. Agreement between methods doesn't show that they're right.", "quantities": [{"quantity": "the barrier from the lowest earlier minimum on the surface to the saddle, in eV", "methods_and_checks": [{"for": ["amorphous SiO₂ with 4.1 OH per nm²"], "about": "Plane-wave PAW DFT on slabs in the DFT code, with no zero-point terms. A learned potential proposed the structures, r²SCAN+rVV10 converged them, and any other method is a single point on those. This sort of step missed our check against measurements. Against 4 measured apparent activation energies, of silanes with silica's OH and of water with Al–CH₃, with zero-point terms added, r²SCAN+rVV10 was off by 0.27 eV on average (31% of their mean size), and too low in 2. On the same structures the error was 0.26 eV (30%) in HSE06-D3(BJ), 0.28 eV (33%) in rev-vdW-DF2, 0.48 eV (56%) in RPBE. Of 5 differences over 0.3 eV between those cases, r²SCAN+rVV10 had the right sign in 3, and was off by 0.45 eV (55%) on average. One reference was measured in supercritical CO₂, and one is our slope through two measured rates. No barrier of a metal precursor, or on a nitride, was checked. As a rough test of energies, one molecule's ligand exchanges in r²SCAN+rVV10 released this share of a whole cycle's measured heat, which includes the film's condensation: 72% for Al₂O₃. RPBE has no dispersion term, so can put a state that dispersion binds, as it does a large adsorbed molecule, far too high. The methods' agreement is therefore also counted without it. A value “on a cluster” is a hybrid's on the slab, corrected to the named method on a cluster that is cut from it, and so isn't independent of that hybrid's."}, {"for": ["hydroxylated α-Al₂O₃(0001), with 15.3 bridging OH per nm²"], "about": "Plane-wave PAW DFT on slabs in the DFT code, with no zero-point terms. A learned potential proposed the structures, r²SCAN+rVV10 converged them, and any other method is a single point on those. This sort of step missed our check against measurements. Against 4 measured apparent activation energies, of silanes with silica's OH and of water with Al–CH₃, with zero-point terms added, r²SCAN+rVV10 was off by 0.27 eV on average (31% of their mean size), and too low in 2. On the same structures the error was 0.26 eV (30%) in HSE06-D3(BJ), 0.28 eV (33%) in rev-vdW-DF2, 0.48 eV (56%) in RPBE. Of 5 differences over 0.3 eV between those cases, r²SCAN+rVV10 had the right sign in 3, and was off by 0.45 eV (55%) on average. One reference was measured in supercritical CO₂, and one is our slope through two measured rates. No barrier of a metal precursor, or on a nitride, was checked. As a rough test of energies, one molecule's ligand exchanges in r²SCAN+rVV10 released this share of a whole cycle's measured heat, which includes the film's condensation: 72% for Al₂O₃. RPBE has no dispersion term, so can put a state that dispersion binds, as it does a large adsorbed molecule, far too high. The methods' agreement is therefore also counted without it."}], "members": [{"member": "amorphous SiO₂ with 4.1 OH per nm²", "note": "Its own record lists a doubt. Its first exchange was kept to paired silanols, and so may be at another site than that exchange's own record has. It lies at whichever site of one amorphous patch its own search chose, so a difference from another member can be that of their sites.", "r²SCAN+rVV10": 1.36, "CCSD(T) on a cluster": 1.35, "HSE06-D3(BJ)": 1.4, "rev-vdW-DF2": 1.26, "RPBE": 1.24, "ωB97M-V": 1.36}, {"member": "hydroxylated α-Al₂O₃(0001), with 15.3 bridging OH per nm²", "r²SCAN+rVV10": 0.42, "HSE06-D3(BJ)": 0.47, "rev-vdW-DF2": 0.39, "RPBE": 0.43, "ωB97M-V": 0.47}], "agreement": {"margin": 0.03, "all methods but CCSD(T) on a cluster and RPBE": {"on_each_member's_sign": {"agree": 2, "disagree": 0}, "on_each_pair's_order": {"agree": 1, "disagree": 0}}, "all methods": {"on_each_member's_sign": {"agree": 2, "disagree": 0}, "on_each_pair's_order": {"agree": 1, "disagree": 0}}, "HSE06-D3(BJ) against r²SCAN+rVV10": {"on_each_member's_sign": {"agree": 2, "disagree": 0}, "on_each_pair's_order": {"agree": 1, "disagree": 0}, "mean_difference": 0.045, "mean_absolute_difference_as_percent_of_the_mean_size": 5.1, "mean_absolute_difference_in_changes_between_members_as_percent_of_their_mean_size": 1.1}, "rev-vdW-DF2 against r²SCAN+rVV10": {"on_each_member's_sign": {"agree": 2, "disagree": 0}, "on_each_pair's_order": {"agree": 1, "disagree": 0}, "mean_difference": -0.065, "mean_absolute_difference_as_percent_of_the_mean_size": 7.3, "mean_absolute_difference_in_changes_between_members_as_percent_of_their_mean_size": 7.4}, "ωB97M-V against r²SCAN+rVV10": {"on_each_member's_sign": {"agree": 2, "disagree": 0}, "on_each_pair's_order": {"agree": 1, "disagree": 0}, "mean_difference": 0.025, "mean_absolute_difference_as_percent_of_the_mean_size": 2.8, "mean_absolute_difference_in_changes_between_members_as_percent_of_their_mean_size": 5.3}, "RPBE against r²SCAN+rVV10": {"on_each_member's_sign": {"agree": 2, "disagree": 0}, "on_each_pair's_order": {"agree": 1, "disagree": 0}, "mean_difference": -0.055, "mean_absolute_difference_as_percent_of_the_mean_size": 7.3, "mean_absolute_difference_in_changes_between_members_as_percent_of_their_mean_size": 13.8}}}, {"quantity": "the largest rise on the whole way from the reactants to the products, any desorption included, in eV", "methods_and_checks": [{"for": ["amorphous SiO₂ with 4.1 OH per nm²"], "about": "Plane-wave PAW DFT on slabs in the DFT code, with no zero-point terms. A learned potential proposed the structures, r²SCAN+rVV10 converged them, and any other method is a single point on those. This sort of step missed our check against measurements. Against 4 measured apparent activation energies, of silanes with silica's OH and of water with Al–CH₃, with zero-point terms added, r²SCAN+rVV10 was off by 0.27 eV on average (31% of their mean size), and too low in 2. On the same structures the error was 0.26 eV (30%) in HSE06-D3(BJ), 0.28 eV (33%) in rev-vdW-DF2, 0.48 eV (56%) in RPBE. Of 5 differences over 0.3 eV between those cases, r²SCAN+rVV10 had the right sign in 3, and was off by 0.45 eV (55%) on average. One reference was measured in supercritical CO₂, and one is our slope through two measured rates. No barrier of a metal precursor, or on a nitride, was checked. As a rough test of energies, one molecule's ligand exchanges in r²SCAN+rVV10 released this share of a whole cycle's measured heat, which includes the film's condensation: 72% for Al₂O₃. RPBE has no dispersion term, so can put a state that dispersion binds, as it does a large adsorbed molecule, far too high. The methods' agreement is therefore also counted without it. A value “on a cluster” is a hybrid's on the slab, corrected to the named method on a cluster that is cut from it, and so isn't independent of that hybrid's."}, {"for": ["hydroxylated α-Al₂O₃(0001), with 15.3 bridging OH per nm²"], "about": "Plane-wave PAW DFT on slabs in the DFT code, with no zero-point terms. A learned potential proposed the structures, r²SCAN+rVV10 converged them, and any other method is a single point on those. This sort of step missed our check against measurements. Against 4 measured apparent activation energies, of silanes with silica's OH and of water with Al–CH₃, with zero-point terms added, r²SCAN+rVV10 was off by 0.27 eV on average (31% of their mean size), and too low in 2. On the same structures the error was 0.26 eV (30%) in HSE06-D3(BJ), 0.28 eV (33%) in rev-vdW-DF2, 0.48 eV (56%) in RPBE. Of 5 differences over 0.3 eV between those cases, r²SCAN+rVV10 had the right sign in 3, and was off by 0.45 eV (55%) on average. One reference was measured in supercritical CO₂, and one is our slope through two measured rates. No barrier of a metal precursor, or on a nitride, was checked. As a rough test of energies, one molecule's ligand exchanges in r²SCAN+rVV10 released this share of a whole cycle's measured heat, which includes the film's condensation: 72% for Al₂O₃. RPBE has no dispersion term, so can put a state that dispersion binds, as it does a large adsorbed molecule, far too high. The methods' agreement is therefore also counted without it."}], "members": [{"member": "amorphous SiO₂ with 4.1 OH per nm²", "note": "Its own record lists a doubt. Its first exchange was kept to paired silanols, and so may be at another site than that exchange's own record has. It lies at whichever site of one amorphous patch its own search chose, so a difference from another member can be that of their sites.", "r²SCAN+rVV10": 1.85, "CCSD(T) on a cluster": 1.76, "HSE06-D3(BJ)": 1.88, "rev-vdW-DF2": 1.66, "RPBE": 1.3, "ωB97M-V": 1.77}, {"member": "hydroxylated α-Al₂O₃(0001), with 15.3 bridging OH per nm²", "r²SCAN+rVV10": 0.8, "HSE06-D3(BJ)": 0.87, "rev-vdW-DF2": 0.71, "RPBE": 0.43, "ωB97M-V": 0.77}], "agreement": {"margin": 0.03, "all methods but CCSD(T) on a cluster and RPBE": {"on_each_member's_sign": {"agree": 2, "disagree": 0}, "on_each_pair's_order": {"agree": 1, "disagree": 0}}, "all methods": {"on_each_member's_sign": {"agree": 2, "disagree": 0}, "on_each_pair's_order": {"agree": 1, "disagree": 0}}, "HSE06-D3(BJ) against r²SCAN+rVV10": {"on_each_member's_sign": {"agree": 2, "disagree": 0}, "on_each_pair's_order": {"agree": 1, "disagree": 0}, "mean_difference": 0.05, "mean_absolute_difference_as_percent_of_the_mean_size": 3.8, "mean_absolute_difference_in_changes_between_members_as_percent_of_their_mean_size": 3.8}, "rev-vdW-DF2 against r²SCAN+rVV10": {"on_each_member's_sign": {"agree": 2, "disagree": 0}, "on_each_pair's_order": {"agree": 1, "disagree": 0}, "mean_difference": -0.14, "mean_absolute_difference_as_percent_of_the_mean_size": 10.6, "mean_absolute_difference_in_changes_between_members_as_percent_of_their_mean_size": 9.5}, "ωB97M-V against r²SCAN+rVV10": {"on_each_member's_sign": {"agree": 2, "disagree": 0}, "on_each_pair's_order": {"agree": 1, "disagree": 0}, "mean_difference": -0.055, "mean_absolute_difference_as_percent_of_the_mean_size": 4.2, "mean_absolute_difference_in_changes_between_members_as_percent_of_their_mean_size": 4.8}, "RPBE against r²SCAN+rVV10": {"on_each_member's_sign": {"agree": 2, "disagree": 0}, "on_each_pair's_order": {"agree": 1, "disagree": 0}, "mean_difference": -0.46, "mean_absolute_difference_as_percent_of_the_mean_size": 34.7, "mean_absolute_difference_in_changes_between_members_as_percent_of_their_mean_size": 17.1}}}, {"quantity": "the reaction energy, in eV", "methods_and_checks": [{"for": ["amorphous SiO₂ with 4.1 OH per nm²"], "about": "Plane-wave PAW DFT on slabs in the DFT code, with no zero-point terms. A learned potential proposed the structures, r²SCAN+rVV10 converged them, and any other method is a single point on those. This sort of step missed our check against measurements. Against 4 measured apparent activation energies, of silanes with silica's OH and of water with Al–CH₃, with zero-point terms added, r²SCAN+rVV10 was off by 0.27 eV on average (31% of their mean size), and too low in 2. On the same structures the error was 0.26 eV (30%) in HSE06-D3(BJ), 0.28 eV (33%) in rev-vdW-DF2, 0.48 eV (56%) in RPBE. Of 5 differences over 0.3 eV between those cases, r²SCAN+rVV10 had the right sign in 3, and was off by 0.45 eV (55%) on average. One reference was measured in supercritical CO₂, and one is our slope through two measured rates. No barrier of a metal precursor, or on a nitride, was checked. As a rough test of energies, one molecule's ligand exchanges in r²SCAN+rVV10 released this share of a whole cycle's measured heat, which includes the film's condensation: 72% for Al₂O₃. RPBE has no dispersion term, so can put a state that dispersion binds, as it does a large adsorbed molecule, far too high. The methods' agreement is therefore also counted without it. A value “on a cluster” is a hybrid's on the slab, corrected to the named method on a cluster that is cut from it, and so isn't independent of that hybrid's."}, {"for": ["hydroxylated α-Al₂O₃(0001), with 15.3 bridging OH per nm²"], "about": "Plane-wave PAW DFT on slabs in the DFT code, with no zero-point terms. A learned potential proposed the structures, r²SCAN+rVV10 converged them, and any other method is a single point on those. This sort of step missed our check against measurements. Against 4 measured apparent activation energies, of silanes with silica's OH and of water with Al–CH₃, with zero-point terms added, r²SCAN+rVV10 was off by 0.27 eV on average (31% of their mean size), and too low in 2. On the same structures the error was 0.26 eV (30%) in HSE06-D3(BJ), 0.28 eV (33%) in rev-vdW-DF2, 0.48 eV (56%) in RPBE. Of 5 differences over 0.3 eV between those cases, r²SCAN+rVV10 had the right sign in 3, and was off by 0.45 eV (55%) on average. One reference was measured in supercritical CO₂, and one is our slope through two measured rates. No barrier of a metal precursor, or on a nitride, was checked. As a rough test of energies, one molecule's ligand exchanges in r²SCAN+rVV10 released this share of a whole cycle's measured heat, which includes the film's condensation: 72% for Al₂O₃. RPBE has no dispersion term, so can put a state that dispersion binds, as it does a large adsorbed molecule, far too high. The methods' agreement is therefore also counted without it."}], "members": [{"member": "amorphous SiO₂ with 4.1 OH per nm²", "note": "Its own record lists a doubt. Its first exchange was kept to paired silanols, and so may be at another site than that exchange's own record has. It lies at whichever site of one amorphous patch its own search chose, so a difference from another member can be that of their sites.", "r²SCAN+rVV10": 1.42, "HSE06-D3(BJ)": 1.53, "rev-vdW-DF2": 1.32, "RPBE": 1.25, "ωB97M-V": 1.32}, {"member": "hydroxylated α-Al₂O₃(0001), with 15.3 bridging OH per nm²", "r²SCAN+rVV10": 0.8, "HSE06-D3(BJ)": 0.87, "rev-vdW-DF2": 0.71, "RPBE": 0.25, "ωB97M-V": 0.77}], "agreement": {"margin": 0.03, "all methods but RPBE": {"on_each_member's_sign": {"agree": 2, "disagree": 0}, "on_each_pair's_order": {"agree": 1, "disagree": 0}}, "all methods": {"on_each_member's_sign": {"agree": 2, "disagree": 0}, "on_each_pair's_order": {"agree": 1, "disagree": 0}}, "HSE06-D3(BJ) against r²SCAN+rVV10": {"on_each_member's_sign": {"agree": 2, "disagree": 0}, "on_each_pair's_order": {"agree": 1, "disagree": 0}, "mean_difference": 0.09, "mean_absolute_difference_as_percent_of_the_mean_size": 8.1, "mean_absolute_difference_in_changes_between_members_as_percent_of_their_mean_size": 6.5}, "rev-vdW-DF2 against r²SCAN+rVV10": {"on_each_member's_sign": {"agree": 2, "disagree": 0}, "on_each_pair's_order": {"agree": 1, "disagree": 0}, "mean_difference": -0.095, "mean_absolute_difference_as_percent_of_the_mean_size": 8.6, "mean_absolute_difference_in_changes_between_members_as_percent_of_their_mean_size": 1.6}, "ωB97M-V against r²SCAN+rVV10": {"on_each_member's_sign": {"agree": 2, "disagree": 0}, "on_each_pair's_order": {"agree": 1, "disagree": 0}, "mean_difference": -0.065, "mean_absolute_difference_as_percent_of_the_mean_size": 5.9, "mean_absolute_difference_in_changes_between_members_as_percent_of_their_mean_size": 11.3}, "RPBE against r²SCAN+rVV10": {"on_each_member's_sign": {"agree": 2, "disagree": 0}, "on_each_pair's_order": {"agree": 1, "disagree": 0}, "mean_difference": -0.36, "mean_absolute_difference_as_percent_of_the_mean_size": 32.4, "mean_absolute_difference_in_changes_between_members_as_percent_of_their_mean_size": 61.3}}}]}